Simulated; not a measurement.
{"formula": "CdGa4As4Se", "space_group": "R3m", "property": "point defect", "of": {"defect": "Se on As's site", "site": ["As", "3a", 0, 0, 0.0513]}, "method": {"name": "r²SCAN supercell at one k-point, searched from several starting structures in PBEsol, corrected for its size, and set against HSE06's band edges", "program": "VASP 6.6.1, with our DFT code for the band edges and the permittivity, and pydefect 0.10.1 for the correction"}, "notes": ["Only the nearest neighbours are listed, so longer bonds may be left out."], "caution": "Some of these results are doubtful; see the notes after them.", "structure": {"cell": {"a": 4.042, "c": 50.452}, "sites": [["Cd", "3a", 0, 0, 0], ["Ga", "3a", 0, 0, 0.1964], ["Ga", "3a", 0, 0, 0.4004], ["Ga", "3a", 0, 0, 0.5941], ["Ga", "3a", 0, 0, 0.7984], ["As", "3a", 0, 0, 0.0513], ["As", "3a", 0, 0, 0.2453], ["As", "3a", 0, 0, 0.4493], ["As", "3a", 0, 0, 0.8473], ["Se", "3a", 0, 0, 0.6422]], "relaxed_in": "r²SCAN", "starting_structure": "a calculated one from the Materials Project"}, "values": {"host_band_gap_eV": 1.11, "stable_charges": [1, 0], "transition_levels": [{"charges": "+1/0", "above_valence_band_eV": 1.11, "below_conduction_band_eV": 0.0, "kind": "shallow donor"}], "formation_energy_with_fermi_level_at_valence_band_top_eV": {"+1": -0.58, "0": 0.53}, "formation_energy_with_fermi_level_in_mid_gap_eV": -0.02, "growth_for_these_energies": {"favours_the_defect": "most", "chemical_potentials_from_elements_at_0_K_eV": {"Se": -0.95, "As": -0.47}, "in_equilibrium_with": ["the phases into which the crystal would decompose, in its place", "solid GaAs from the Materials Project", "solid GaSe from the Materials Project"]}, "opposite_growth": {"chemical_potentials_from_elements_at_0_K_eV": {"Se": -1.3, "As": -0.11}, "in_equilibrium_with": ["the phases into which the crystal would decompose, in its place", "solid CdSe from the Materials Project", "solid Cd₃As₂ from the Materials Project", "solid CdAs₂ from the Materials Project"], "adds_to_formation_energy_eV": 0.71}}, "ground_state": {"method": "r²SCAN", "program": "our DFT code", "energy_above_hull_meV_per_atom": 24, "magnetic_order": "none"}, "notes_on_the_results": {"notes": ["Charges from +1 to −1 were calculated, in a supercell of 70 atoms whose images lie 10.7 Å apart. There, at one mean-value k-point, away from Γ, VASP relaxed 13 defect structures with PBEsol, and then, with r²SCAN, the best at each charge that the defect held. A relaxation stops, often at its first step in the second functional, once it is predicted to gain under 4 meV more in the first or 8 meV in the second, and that gain is counted. One that runs out of steps may have up to 50 meV left. The size correction (after Kumagai and Oba) uses a static permittivity of 13.3 to 13.4 by axis. Of three sites it is on the one that is lowest at a charge of +1, by 0.13 and 0.27 eV in PBEsol. Its other charges were started only there, and on another site its levels may differ. Of the four sites that As has, only three were calculated.", "Aligned by the mean electrostatic potential, HSE06's valence-band top lies 0.16 eV below r²SCAN's, and its conduction-band bottom 0.22 eV above r²SCAN's, whose gap is 0.73 eV with the supercell's settings. Unless it is said below, a deep level stays put while those edges move, so its depth changes by that edge's shift.", "The level (+1/0) is shallow: no deeper state of its electron was found by a search that began in PBEsol, and a hydrogen-like model with a calculated band mass of 0.072 free-electron masses binds it by under 0.01 eV.", "At a charge of +1, it has 3 Ga at 2.57 Å and 1 Cd at 2.69 Å, where As had 3 Ga at 2.47 Å and 1 Cd at 2.59 Å.", "These energies put the crystal 24 meV per atom above its competing phases of other formulas, which is within the functional's error, so it is taken as level with them, which narrows the chemical potentials' range or fixes them.", "At a charge of −1 the extra electrons spread widely from each of the search's usual starting structures that settled in PBEsol, whose conduction band lies too low. So four distorted starting structures were relaxed again at a k-point where that band lies 0.50 eV higher. The lowest structure that kept those electrons localised was relaxed in r²SCAN at the usual k-point, but gave no such state there. A DX centre isn't ruled out.", "With the Fermi level less than 0.58 eV above the valence-band top its energy is below zero, so it would form until it had pushed the Fermi level back.", "The remaining notes are on the crystal's structure and ground state.", "At its size, the gap in r²SCAN is typically 20 to 40% too narrow, by our tests, and can be under half the real one."], "on_the_method": {"known_error": "This sort of defect wasn't checked systematically, but donors' levels deeper than 0.1 eV were 0.4 eV from measured ones on average, and anion vacancies' 0.6 eV; formation energies were 0.5 eV off for Schottky and Frenkel pairs, nearly all in halides, and a like calculation of neutral oxygen vacancies was 0.8 eV off."}}, "run_times": {"this_property": ["Our DFT code, r²SCAN single point (10 atoms, 49 k-points): 10 s on 4 vCPUs (AMD EPYC).", "Our DFT code, HSE06 single point with band energies (10 atoms, 100 k-points, bands at 1 k-point): 60 min on 16 vCPUs (AMD EPYC).", "Our DFT code, r²SCAN single point with band energies (10 atoms, 100 k-points, bands at 4 k-points): 12 s on 4 vCPUs (AMD EPYC).", "Our DFT code, r²SCAN DFPT Γ-point phonons, permittivity and Born charges with their ground state (10 atoms, 196 k-points, further k-points of its own for the field's response): 2.5 min on 16 vCPUs (AMD EPYC).", "pydefect, finite-size charge corrections, 13 runs: 2 to 3 s each on 4 vCPUs (AMD EPYC), summing to 27 s.", "Its runs, timed or not, include those on the perfect crystal, and any on an element, but not those behind its hull of competing phases."]}}